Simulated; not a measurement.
{"formula": "Sr3Sn2O7", "space_group": "Cmcm", "property": "surface energy and band edges", "of": {"face": "(0 0 1)", "termination": "half a plane of O, with Sr3Sn2O3 at 1.43 Å beneath it as cut"}, "method": {"name": "r²SCAN on a slab, with HSE06 for the band edges that are marked so", "program": "dft", "known_error": "In our tests on ten faces, ionisation energies were on average 0.4 eV off in HSE06 and 0.8 in r²SCAN, and up to 1.1 and 1.7 too low (MgO), and seven faces' affinities 0.3 and 0.4 eV off on average, and up to 0.9 and 1.2; the surface energy is untested."}, "notes": ["The band edges are the crystal's own, and leave out the face's states in the gap.", "The cut leaves half of one plane on each side, and a face that ends in a whole plane can have very different values.", "The cut breaks 23.5 Sr–O (2.61 to 3.06 Å) and 6.7 Sn–O (2.05 to 2.06 Å) bonds per nm², for the two new faces together.", "The slab is bare and stoichiometric. A learned potential (PET-OMat) chose its cut and starting positions, from which r²SCAN relaxed it, with its middle held. A reconstruction may have been missed.", "The values leave out spin–orbit coupling.", "The remaining notes are on the crystal's structure and ground state.", "The gap in r²SCAN is typically 20 to 30% too narrow, by our tests."], "caution": "Some of these results are doubtful; see the notes after them.", "values": {"surface_energy_J_per_m2": 1.27, "ionisation_energy_eV": 6.71, "electron_affinity_eV": 3.56, "ionisation_energy_hse06_eV": 7.43, "electron_affinity_hse06_eV": 3.33, "gap_at_face_eV": 2.19, "filled_surface_states_above_valence_top_eV": 0.53, "empty_surface_states_below_conduction_bottom_eV": 0.43, "tensile_surface_stress_averaged_over_directions_N_per_m": 0.9, "outer_atoms_move_out_from_slab_middle_A": {"O": -0.34}}, "structure": {"cell": {"a": 20.539, "b": 5.798, "c": 5.722}, "sites": [["Sr", "4c", 0, 0.2468, 0.25], ["Sr", "8g", 0.1868, 0.2388, 0.25], ["Sn", "8g", 0.0985, 0.7489, 0.25], ["O", "4c", 0, 0.6832, 0.25], ["O", "8e", 0.0842, 0, 0], ["O", "8e", 0.3897, 0, 0], ["O", "8g", 0.197, 0.8038, 0.25]], "relaxed_in": "r²SCAN", "starting_structure": "a calculated one from the Materials Project", "slab": {"atoms": 72, "thickness_A": 17.2, "surface_cell": {"a": 5.8, "b": 10.67, "gamma": 74.2}}}, "ground_state": {"method": "r²SCAN", "program": "dft", "energy_above_hull_meV_per_atom": 1, "magnetic_order": "none"}, "notes_on_the_results": {"notes": ["The surface stress isn't converged with thickness: a thinner slab gives 0.6 N/m."]}, "run_times": {"this_property": ["The learned potential PET-OMat, first guess at the structure, which DFT may not use (24 atoms): 9 s on 4 vCPUs (AMD EPYC).", "The learned potential PET-OMat, screening and relaxations of candidate slabs, 4 runs: from 73 s (at most 128 atoms, 1 face) to 5.8 min (at most 128 atoms, 12 faces) on 16 vCPUs, summing to 10 min.", "r²SCAN relaxation in a fixed cell, 8 runs (cell with vacuum): from 42 s (48 atoms, 9 k-points, 4 steps) to 16 min (120 atoms, 4 k-points, 7 steps) on 16 vCPUs, summing to 39 min.", "r²SCAN single point, 12 runs (cell with vacuum): from 12 s (48 atoms, 6 k-points) to 3.1 min (120 atoms, 6 k-points) on 16 vCPUs, summing to 13 min.", "r²SCAN single point, 4 runs: from 24 s (24 atoms, 40 k-points) to 51 s (48 atoms, 9 k-points, cell with vacuum) on 4 vCPUs, summing to 2.1 min.", "r²SCAN single point with band energies, 4 runs (cell with vacuum): from 2.1 min (72 atoms, 8 k-points, bands at 22 k-points) to 26 min (120 atoms, 6 k-points, bands at 17 k-points) on 16 vCPUs, summing to 36 min.", "r²SCAN single point with band energies (24 atoms, 20 k-points, bands at 1 k-point): 21 s on 4 vCPUs (AMD EPYC).", "HSE06 single point with band energies (24 atoms, 20 k-points, bands at 2 k-points): 68 s on 16 vCPUs (AMD EPYC).", "HSE06 single point, 4 runs (cell with vacuum): from 3.3 min (48 atoms, 9 k-points) to 1.7 h (72 atoms, 4 k-points) on 16 vCPUs, summing to 2.7 h.", "Together these used 70 vCPU-hours.", "These runs were for 4 cuts of its faces together."]}}